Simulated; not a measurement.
{"formula": "AgBr", "space_group": "Fm-3m", "property": "the gap in a hybrid made for molecules, with unscreened exchange at long range", "method": {"name": "a long-range corrected hybrid, starting from the crystal as relaxed in r²SCAN", "program": "dft", "settings": {"hybrid": "LC-wPBE"}, "run_in": "LC-ωPBE", "as_run": ["The DFT code calculated the crystal as relaxed in r²SCAN, with no atom moved, in LC-ωPBE, which has no exact exchange at short range and 100% at long range, on PBE."], "in_general": "CAM-B3LYP (Yanai et al., 2004) and LC-ωPBE (Vydrov and Scuseria, 2006) lack a crystal's screening. Spin–orbit coupling and zero-point motion are left out. Allowing for those, in our tests CAM-B3LYP's gaps were 1 to 3 eV too wide in semiconductors and main-group oxides, and LC-ωPBE's 4 to 5, reaching 5 and 7 with partly filled d shells. CAM-B3LYP was within about 1 eV in alkali halides and alkaline-earth fluorides. The DFT code gives the levels and the moments. Our own scripts find the band edges, taking levels between the k-mesh's points from a like hybrid of shorter range."}, "notes": ["The DFT code calculated the crystal as relaxed in r²SCAN, with no atom moved, in LC-ωPBE, which has no exact exchange at short range and 100% at long range, on PBE."], "structure": {"cell": {"a": 5.785}, "sites": [["Ag", "4a", 0, 0, 0], ["Br", "4b", 0.5, 0.5, 0.5]], "relaxed_in": "r²SCAN", "starting_structure": "a measured one from the Crystallography Open Database"}, "values": {"band_gap_by_LC-ωPBE_in_eV": 6.89}, "notes_on_the_results": {"notes": ["Band gap (LC-ωPBE): 6.89 eV, indirect, from L to Γ. The least direct gap is 8.86 eV, at Γ. r²SCAN's own gap is 1.29 eV, and its least direct gap is 3.20 eV."]}, "run_times": {"this_calculation": ["LC-ωPBE single point (2 atoms, 7×7×7 k-mesh): 6 s on 16 vCPUs (Intel Xeon).", "The DFT code, double-range-separated hybrid single point with band energies (2 atoms, 7×7×7 k-mesh, bands at 2 k-points): 7 s on 16 vCPUs (Intel Xeon).", "Together these used 3.5 vCPU-minutes."]}}